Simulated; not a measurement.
{"formula": "Sr3Ta2O8", "space_group": "R-3m", "property": "effective masses", "method": {"name": "r²SCAN without spin–orbit coupling or phonons, as the bare bands' conductivity masses, averaged over each edge's carriers at 300 K", "program": "The DFT code and BoltzTraP2 26.3.1", "known_error": "We have no test on bands as narrow as its holes', whose masses depend strongly on the functional, and whose real carriers often hop as small polarons, while in our tests the electrons' masses of 12 semiconductors were 8% off HSE06's."}, "notes": ["A carrier's mass is the harmonic mean over directions.", "The distance to the next band is the least at one k-point, among the states within 0.1 eV of the edge.", "Coordinates of k are in the reciprocal axes of the conventional cell.", "The remaining notes are on the crystal's structure and ground state.", "In a wide-gap oxide of Ti, V, Nb, Ta, Mo or W, the gap in r²SCAN is typically 0 to 15% below the measured edge of absorption, by our tests."], "caution": "Some of these results are doubtful; see the notes after them.", "values": {"electron_mass_mₑ": 0.45, "electron_masses_by_direction_mₑ": {"in the ab plane": 0.41, "along c": 0.54}, "electron_density_of_states_mass_mₑ": 0.45, "effective_density_of_conduction_states_at_300_K_per_cm3": 7.5e+18, "conduction_bottom_at": "Γ", "distance_to_the_next_conduction_band_eV": 1.0, "hole_mass_mₑ": 3.1, "hole_masses_by_direction_mₑ": {"in the ab plane": 2.7, "along c": 4.5}, "hole_density_of_states_mass_mₑ": 11, "effective_density_of_valence_states_at_300_K_per_cm3": 9.1e+20, "valence_top_at": "near k = (0.4, 0, 1.35)", "distance_to_the_next_valence_band_eV": 0.02}, "structure": {"cell": {"a": 5.939, "c": 20.08}, "sites": [["Sr", "3a", 0, 0, 0], ["Sr", "6c", 0, 0, 0.1941], ["Ta", "6c", 0, 0, 0.4039], ["O", "6c", 0, 0, 0.3127], ["O", "18h", 0.1631, 0.8369, 0.1007]], "relaxed_in": "r²SCAN", "starting_structure": "a calculated one from the Alexandria database"}, "ground_state": {"method": "r²SCAN", "program": "dft", "energy_above_hull_meV_per_atom": 95, "magnetic_order": "none"}, "notes_on_the_results": {"notes": ["HSE06 puts the valence top at Γ, so the holes' masses may differ from these.", "The remaining notes are on the crystal's structure and ground state.", "Another structure of this formula, one from the Materials Project in space group C2/c, lies 27 meV per atom below the crystal."]}, "run_times": {"this_property": ["r²SCAN single point with band energies, 2 runs (13 atoms, 4×4×4 k-mesh): 8 s (bands at 1 k-point) and 11 s (bands at 32 k-points) on 4 vCPUs (AMD EPYC).", "r²SCAN single point with band energies, 5 runs (13 atoms, 4×4×4 k-mesh): from 7 s (bands at 89 k-points) to 16 s (bands at 320 k-points) on 16 vCPUs (AMD EPYC), summing to 54 s.", "BoltzTraP2, band interpolation and Boltzmann transport (13 atoms, 7 bands, 559 irreducible k-points): 23 s on 4 vCPUs (AMD EPYC).", "Together these used 17 vCPU-minutes."]}}